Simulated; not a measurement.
{"formula": "C13H17ClN4O4", "space_group": "P2_1", "property": "electric field gradients and quadrupole couplings", "method": {"name": "r²SCAN+rVV10", "program": "dft", "known_error": "In our tests on 74 crystals, 83 quadrupole couplings of various elements lay typically 10% from the measured ones, and within 25% four times in five, though small ones can be far off."}, "notes": ["The gradients are for atoms at rest. Vzz is the tensor's principal value of largest size. A coupling is the size of eQVzz/h, for the isotope's tabulated quadrupole moment Q (Stone, IAEA, INDC(NDS)-0833, 2021). A site's number counts its element's sites in the structure's order.", "Our tests had no ²H, and no ¹⁴N in a molecule. Where water or a CH₃, NH₃ or NH₄ group turns, a measured coupling is an average, and can be far smaller.", "The remaining notes are on the crystal's structure and ground state.", "In a crystal of molecules, the gap in r²SCAN+rVV10 was typically 35 to 45% narrower than by G₀W₀ in our tests."], "caution": "Some of these results are doubtful; see the notes after them.", "structure": {"cell": {"a": 4.765, "b": 16.078, "c": 8.946, "beta": 96.73}, "sites": [["C", "2a", 0.0229, 0, 0.0678], ["C", "2a", 0.0447, 0.6943, 0.62], ["C", "2a", 0.1148, 0.5793, 0.289], ["C", "2a", 0.1265, 0.4862, 0.3209], ["C", "2a", 0.151, 0.1418, 0.0175], ["C", "2a", 0.2427, 0.5833, 0.1417], ["C", "2a", 0.2299, 0.9892, 0.1852], ["C", "2a", 0.2684, 0.9106, 0.276], ["C", "2a", 0.2853, 0.6511, 0.7073], ["C", "2a", 0.4139, 0.4639, 0.2718], ["C", "2a", 0.411, 0.0582, 0.2184], ["C", "2a", 0.4498, 0.3745, 0.2288], ["C", "2a", 0.4361, 0.8454, 0.2011], ["H", "2a", -0.037, 0.7428, 0.6884], ["H", "2a", 0.0356, 0.9543, 0.7545], ["H", "2a", 0.1235, 0.451, 0.9718], ["H", "2a", 0.1224, 0.1502, 0.4186], ["H", "2a", 0.0952, 0.1068, 0.7181], ["H", "2a", 0.0647, 0.8847, 0.2967], ["H", "2a", 0.1123, 0.7241, 0.5204], ["H", "2a", 0.195, 0.5009, 0.5395], ["H", "2a", 0.2544, 0.6123, 0.3747], ["H", "2a", 0.2564, 0.2972, 0.0795], ["H", "2a", 0.3436, 0.6427, 0.1226], ["H", "2a", 0.3798, 0.9255, 0.3863], ["H", "2a", 0.3699, 0.3702, 0.8344], ["H", "2a", 0.3125, 0.8153, 0.1059], ["H", "2a", 0.3495, 0.8657, 0.8179], ["H", "2a", 0.4593, 0.3376, 0.3328], ["H", "2a", 0.4183, 0.9805, 0.6383], ["O", "2a", 0.0898, 0.4623, 0.4679], ["O", "2a", 0.117, 0.2078, 0.9503], ["O", "2a", 0.2178, 0.3507, 0.1237], ["O", "2a", 0.4377, 0.5181, 0.1429], ["N", "2a", 0.016, 0.5728, 0.0109], ["N", "2a", 0.367, 0.1286, 0.1325], ["N", "2a", 0.3687, 0.5719, 0.6783], ["N", "2a", 0.4394, 0.688, 0.8213], ["Cl", "2a", 0.4554, 0.2643, 0.6646]], "relaxed_in": "r²SCAN+rVV10", "starting_structure": "a measured one from the Crystallography Open Database"}, "values": {"sites": {"C1": {"Vzz_1e21_V_per_m2": -3.64, "asymmetry": 0.39}, "C2": {"Vzz_1e21_V_per_m2": 1.18, "asymmetry": 0.36}, "C3": {"Vzz_1e21_V_per_m2": 0.87, "asymmetry": 0.51}, "C4": {"Vzz_1e21_V_per_m2": 2.95, "asymmetry": 0.49}, "C5": {"Vzz_1e21_V_per_m2": -1.68, "asymmetry": 0.66}, "C6": {"Vzz_1e21_V_per_m2": -4.01, "asymmetry": 0.77}, "C7": {"Vzz_1e21_V_per_m2": -0.96, "asymmetry": 0.99}, "C8": {"Vzz_1e21_V_per_m2": -1.33, "asymmetry": 0.93}, "C9": {"Vzz_1e21_V_per_m2": -2.39, "asymmetry": 0.93}, "C10": {"Vzz_1e21_V_per_m2": 4.62, "asymmetry": 0.02}, "C11": {"Vzz_1e21_V_per_m2": -2.66, "asymmetry": 0.1}, "C12": {"Vzz_1e21_V_per_m2": 3.57, "asymmetry": 0.16}, "C13": {"Vzz_1e21_V_per_m2": 4.85, "asymmetry": 0.2}, "H1": {"Vzz_1e21_V_per_m2": 2.74, "asymmetry": 0.03, "isotope": "2H", "quadrupole_coupling_size_MHz": 0.189, "highest_NQR_line_MHz": 0.143}, "H2": {"Vzz_1e21_V_per_m2": 2.66, "asymmetry": 0.08, "isotope": "2H", "quadrupole_coupling_size_MHz": 0.184, "highest_NQR_line_MHz": 0.142}, "H3": {"Vzz_1e21_V_per_m2": 2.61, "asymmetry": 0.11, "isotope": "2H", "quadrupole_coupling_size_MHz": 0.18, "highest_NQR_line_MHz": 0.14}, "H4": {"Vzz_1e21_V_per_m2": 2.8, "asymmetry": 0.03, "isotope": "2H", "quadrupole_coupling_size_MHz": 0.194, "highest_NQR_line_MHz": 0.147}, "H5": {"Vzz_1e21_V_per_m2": 2.79, "asymmetry": 0.04, "isotope": "2H", "quadrupole_coupling_size_MHz": 0.193, "highest_NQR_line_MHz": 0.146}, "H6": {"Vzz_1e21_V_per_m2": 2.74, "asymmetry": 0.04, "isotope": "2H", "quadrupole_coupling_size_MHz": 0.19, "highest_NQR_line_MHz": 0.144}, "H7": {"Vzz_1e21_V_per_m2": 2.72, "asymmetry": 0.03, "isotope": "2H", "quadrupole_coupling_size_MHz": 0.188, "highest_NQR_line_MHz": 0.142}, "H8": {"Vzz_1e21_V_per_m2": 3.12, "asymmetry": 0.17, "isotope": "2H", "quadrupole_coupling_size_MHz": 0.216, "highest_NQR_line_MHz": 0.171}, "H9": {"Vzz_1e21_V_per_m2": 2.74, "asymmetry": 0.01, "isotope": "2H", "quadrupole_coupling_size_MHz": 0.189, "highest_NQR_line_MHz": 0.143}, "H10": {"Vzz_1e21_V_per_m2": 3.8, "asymmetry": 0.11, "isotope": "2H", "quadrupole_coupling_size_MHz": 0.262, "highest_NQR_line_MHz": 0.204}, "H11": {"Vzz_1e21_V_per_m2": 2.59, "asymmetry": 0.05, "isotope": "2H", "quadrupole_coupling_size_MHz": 0.179, "highest_NQR_line_MHz": 0.136}, "H12": {"Vzz_1e21_V_per_m2": 2.73, "asymmetry": 0.05, "isotope": "2H", "quadrupole_coupling_size_MHz": 0.189, "highest_NQR_line_MHz": 0.144}, "H13": {"Vzz_1e21_V_per_m2": 2.8, "asymmetry": 0.06, "isotope": "2H", "quadrupole_coupling_size_MHz": 0.193, "highest_NQR_line_MHz": 0.148}, "H14": {"Vzz_1e21_V_per_m2": 2.68, "asymmetry": 0.05, "isotope": "2H", "quadrupole_coupling_size_MHz": 0.185, "highest_NQR_line_MHz": 0.141}, "H15": {"Vzz_1e21_V_per_m2": 2.61, "asymmetry": 0.08, "isotope": "2H", "quadrupole_coupling_size_MHz": 0.18, "highest_NQR_line_MHz": 0.139}, "H16": {"Vzz_1e21_V_per_m2": 2.59, "asymmetry": 0.08, "isotope": "2H", "quadrupole_coupling_size_MHz": 0.179, "highest_NQR_line_MHz": 0.138}, "H17": {"Vzz_1e21_V_per_m2": 2.53, "asymmetry": 0.06, "isotope": "2H", "quadrupole_coupling_size_MHz": 0.175, "highest_NQR_line_MHz": 0.133}, "O1": {"Vzz_1e21_V_per_m2": 16.3, "asymmetry": 0.9, "isotope": "17O", "quadrupole_coupling_size_MHz": 10.1, "highest_NQR_line_MHz": 2.71}, "O2": {"Vzz_1e21_V_per_m2": -13.2, "asymmetry": 0.5, "isotope": "17O", "quadrupole_coupling_size_MHz": 8.18, "highest_NQR_line_MHz": 2.35}, "O3": {"Vzz_1e21_V_per_m2": -16.4, "asymmetry": 0.96, "isotope": "17O", "quadrupole_coupling_size_MHz": 10.2, "highest_NQR_line_MHz": 2.71}, "O4": {"Vzz_1e21_V_per_m2": 18.0, "asymmetry": 0.95, "isotope": "17O", "quadrupole_coupling_size_MHz": 11.1, "highest_NQR_line_MHz": 2.96}, "N1": {"Vzz_1e21_V_per_m2": -6.04, "asymmetry": 0.18, "isotope": "14N", "quadrupole_coupling_size_MHz": 2.99, "highest_NQR_line_MHz": 2.37}, "N2": {"Vzz_1e21_V_per_m2": -5.98, "asymmetry": 0.54, "isotope": "14N", "quadrupole_coupling_size_MHz": 2.95, "highest_NQR_line_MHz": 2.62}, "N3": {"Vzz_1e21_V_per_m2": -6.51, "asymmetry": 0.49, "isotope": "14N", "quadrupole_coupling_size_MHz": 3.22, "highest_NQR_line_MHz": 2.8}, "N4": {"Vzz_1e21_V_per_m2": 8.96, "asymmetry": 0.86, "isotope": "14N", "quadrupole_coupling_size_MHz": 4.43, "highest_NQR_line_MHz": 4.28}, "Cl": {"Vzz_1e21_V_per_m2": 34.6, "asymmetry": 0.01, "Vzz_axis": "towards a neighbouring C", "isotope": "35Cl", "quadrupole_coupling_size_MHz": 68.3, "highest_NQR_line_MHz": 34.1}}}, "ground_state": {"method": "r²SCAN+rVV10", "program": "dft", "energy_above_hull_meV_per_atom": 243, "magnetic_order": "none"}, "notes_on_the_results": {"notes": ["Among the atoms of Cl, Vzz lies along 2 different directions.", "By Löwdin's projections, Cl's p orbital along the axis of Vzz holds 1.31 electrons, and the two across it 1.96 each on average. These counts move charge from anions to cations, so they compare only between sites with like neighbours, and to about 0.03 electron. In our tests such counts followed large changes of a gradient, but not always those of about 10%.", "Where the asymmetry is near 1, Vzz's sign and axis say little.", "The remaining notes are on the crystal's structure and ground state.", "Its volume ends 7% smaller than in the measured structure from which it began. The calculation leaves out thermal and zero-point expansion."]}, "run_times": {"this_property": ["r²SCAN+rVV10 single point with electric field gradients (78 atoms, 64 k-points): 61 s on 16 vCPUs (Intel Xeon).", "r²SCAN+rVV10 single point (78 atoms, 64 k-points): 91 s on 16 vCPUs (Intel Xeon).", "Together these used 41 vCPU-minutes."]}}